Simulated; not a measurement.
{"formula": "Rb2NbCl6", "space_group": "Fm-3m", "property": "refractive index and optical absorption", "method": {"name": "r²SCAN+rVV10 by independent particles, moved to HSE06's gap, without excitons, local fields, phonons or spin–orbit coupling", "program": "dft", "known_error": "We have no test on magnets, and in our tests on 54 other crystals with direct gaps over 1.2 eV, it missed the refractive index measured below the gap by 3% on average."}, "notes": ["The onsets share the error of HSE06's gap. In our one test on a magnet of a 4d or 5d metal HSE06's gap was about 2 eV wider than the measured one, and in 44 magnetic insulators of 3d metals it missed by 0.7 eV on average.", "Coordinates of k are in the reciprocal axes of the conventional cell.", "The remaining notes are on the crystal's structure and ground state.", "Without a U, the gap in r²SCAN+rVV10 of a compound with moments on an open d shell can be several times too narrow.", "r²SCAN+rVV10 can choose the wrong magnetic order, or give one to a crystal that really has none."], "caution": "Some of these results are doubtful; see the notes after them.", "structure": {"cell": {"a": 9.951}, "sites": [["Rb", "8c", 0.25, 0.25, 0.25], ["Nb", "4a", 0, 0, 0], ["Cl", "24e", 0.2431, 0, 0]], "relaxed_in": "r²SCAN+rVV10", "starting_structure": "a calculated one from the Materials Project"}, "values": {"refractive_index_at_long_wavelengths": 1.96, "electronic_permittivity": 3.84, "refractive_index_at_589_nm": 1.5, "abbe_number": null, "onset_of_direct_absorption_at_1_per_μm_eV": 1.68, "onset_above_band_gap_eV": 0.21, "onset_of_direct_absorption_at_10_per_μm_eV": 1.68, "direct_absorption_at_589_nm_per_μm": 0, "efficiency_of_an_ideal_solar_cell_0.5_μm_thick_by_direct_absorption_percent": 8.6}, "ground_state": {"method": "r²SCAN+rVV10", "program": "dft", "energy_above_hull_meV_per_atom": 0, "magnetic_order": "ferromagnetic"}, "notes_on_the_results": {"notes": ["Every transition is moved up by 1.19 eV, which makes the least direct gap 1.68 eV, as in HSE06. The band gap in HSE06 is 1.47 eV, and without phonons nothing is absorbed between the two.", "The transition across r²SCAN+rVV10's least direct gap, at a point near k = (0.58, 0.28, 0.28), is weak: its Kane energy 2|p|²/m is 0.05 eV, as a mean over polarisations. No transition at that point up to 3.0 eV higher has a mean Kane energy of 1 eV. But absorption is strong just above that gap, so the transition across the least direct gap doesn't describe the edge.", "Up to 9 eV, the mean ε₂, smoothed, has peaks of 5.1 at 1.7 eV, 3.5 at 5.0 eV and 3.7 at 7.7 eV.", "The mean index rises by 1.0875 from 656 to 486 nm, for an Abbe number of 0.5, which doesn't count, since the crystal absorbs at or near those wavelengths.", "Sunlight (AM1.5G) offers 29.9 mA/cm² above the band gap of 1.47 eV, of which a film 500 nm thick on a mirror, with no reflection at its front, absorbs 8.2 by direct transitions. With only the radiative loss of a perfect absorber with that gap, a film's efficiency would be 8.6%. That is as uncertain as the absorption near the edge.", "The shift exceeds the gap that it corrects, so the strength of the absorption near the edge is uncertain. Where that absorption is strong, the index is uncertain too, even at long wavelengths. In a magnet one shift for all transitions is crude, and those within an ion's own shell, which colour many such crystals, are missing. Its magnetic order, with its orbitals, has less symmetry than the given structure, and so adds to any difference between polarisations. Domains, or warmth, would average that part out.", "The order of its spins splits polarisations that the given structure makes alike, so the spread of the onsets is unsure, and the birefringence may owe something to that order.", "The remaining notes are on the crystal's structure and ground state.", "A distortion to a lower symmetry strains the crystal by up to 1.0% and shifts atoms by up to 0.01 Å, which is averaged out in the structure that is given."]}, "run_times": {"this_property": ["HSE06 single point with band energies (9 atoms, 3×3×3 k-mesh, bands at 5 k-points, spin-polarised): 24 s on 16 vCPUs (AMD EPYC).", "r²SCAN+rVV10 single point with independent-particle optics (9 atoms, 196 k-points, 50 empty bands, spin-polarised): 11 min on 4 vCPUs (AMD EPYC).", "r²SCAN+rVV10 single point with independent-particle optics (9 atoms, 196 k-points, 1 k-point for the optics, 18 empty bands, spin-polarised): 22 s on 16 vCPUs (AMD EPYC).", "Together these used 55 vCPU-minutes."]}}